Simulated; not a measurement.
{"formula": "YMgRh4Sb2", "space_group": "R-3m", "property": "orbital make-up of the electronic states", "method": {"name": "r²SCAN, with Löwdin's projections of the states", "program": "our DFT code", "known_error": "In our tests on 61 crystals, our DFT code and VASP agreed within 0.05 eV on a centre and 1 point on a share nine times in ten, but another choice of orbitals often changes a share by 10 to 60% of itself, and typically moves a centre by 0.1 eV, or by 0.3 for an early metal's d and 0.7 for a metal's p."}, "notes": ["Our DFT code projects the states on free atoms' orbitals, made orthogonal by Löwdin's method, and our own script averages over energy, so counts and shares are approximate.", "A shell's centre is the mean energy of the middle 80% of its filled states, over all its element's atoms, and its marks are the means around their 10% and 90% points. Its count includes its share of the bonds, so a formally empty shell has one too.", "Energies are from the Fermi level, and states are counted down to −12 eV, or −17 for Y 4d, Sb 5s and Sb 5p. A shell may have gaps between its marks, so its centre is a mean and needn't be a level. Weight in a distant band can pull a mark far out, and the centre too.", "Densities of states are of both spins, and are converged to about 5%, except beside narrow peaks and in dips. Those at the Fermi level are averaged over about 0.1 eV, so beside a steep edge they take in its tail.", "The rest of the states lies in shells that aren't named, such as most elements' outer s, or in no orbital, as between the atoms. Most metals' empty p shells aren't projected on, so their neighbours' counts and shares take in part of that weight.", "The d shell of Y is wide enough to take in part of the neighbours' states, so its weight in the filled states and at the Fermi level can be too high.", "These states are calculated without spin–orbit coupling, which would split Sb 5p."], "values": {"filled_shells": {"Y 4d": {"electrons_per_atom": 2.0, "centre_eV": -2.7, "lower_mark_eV": -7.1, "upper_mark_eV": -0.4}, "Rh 4d": {"electrons_per_atom": 8.6, "centre_eV": -2.66, "lower_mark_eV": -4.8, "upper_mark_eV": -1.2}, "Sb 5s": {"electrons_per_atom": 1.5, "centre_eV": -10.87, "lower_mark_eV": -11.4, "upper_mark_eV": -6.9}, "Sb 5p": {"electrons_per_atom": 3.4, "centre_eV": -4.64, "lower_mark_eV": -6.3, "upper_mark_eV": -1.3}}, "states_at_the_fermi_level_per_eV_per_atom": 0.53, "mean_states_per_eV_per_atom_in_ranges_from_the_fermi_level": {"−1.5 to 0 eV": 0.61, "−0.3 to 0 eV": 0.56, "0 to 0.3 eV": 0.56, "0 to 1.5 eV": 0.49}, "shares_at_the_fermi_level_percent": {"Rh 4d": 53, "Y 4d": 16, "Sb 5p": 15, "Sb 5s": 1, "the rest": 15}, "states_at_the_fermi_level_per_eV_per_atom_of_its_element": {"Y 4d": 0.68, "Rh 4d": 0.56, "Sb 5s": 0.028, "Sb 5p": 0.32}}, "structure": {"cell": {"a": 4.442, "c": 24.512}, "sites": [["Y", "3a", 0, 0, 0], ["Mg", "3b", 0, 0, 0.5], ["Rh", "6c", 0, 0, 0.1312], ["Rh", "6c", 0, 0, 0.3983], ["Sb", "6c", 0, 0, 0.245]], "relaxed_in": "r²SCAN", "starting_structure": "a calculated one from the Alexandria database"}, "ground_state": {"method": "r²SCAN", "program": "our DFT code", "energy_above_hull_meV_per_atom": 77, "magnetic_order": "none"}, "notes_on_the_results": {"notes": ["Within 1.5 eV of the Fermi level the density of states, per eV and atom and averaged over about 0.1 eV, is highest (1.50) at the lower end of that range. Within 1.5 eV of the Fermi level it is lowest (0.22) at −0.60 eV."]}, "run_times": {"this_property": ["Our DFT code, r²SCAN single point with density of states (8 atoms, 9×9×9 k-mesh, 17×17×17 k-mesh for the density of states): 28 s on 16 vCPUs (AMD EPYC)."]}}